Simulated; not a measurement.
{"formula": "B4C", "space_group": "Cm", "property": "infrared spectrum", "method": {"name": "r²SCAN, from the harmonic vibrations at Γ and the Born charges", "program": "dft", "known_error": "In our tests of r²SCAN on 200 measured infrared and Raman lines of 41 crystals, half of the frequencies were within 1.6% and nine in ten within 7%, soft ones worst, but no intensity was compared with a measurement."}, "notes": ["By symmetry, the optical modes are 24A′ + 18A″, seen in both Raman and infrared spectra.", "The lines are at their harmonic, transverse frequencies. Stability away from Γ wasn't calculated. Only some are described one by one, mostly the strongest. Intensities are areas, averaged over directions and for a mole of the formula as it's written. A relative one has the largest as 100. Brackets give the direction of the field that is absorbed. Only the main shares of the kinetic energy are given. A line with no motion named may still stretch bonds.", "The remaining notes are on the crystal's structure and ground state.", "The gap in r²SCAN is typically 20 to 30% too narrow, by our tests."], "values": {"infrared_active_lines": 42, "strongest_line_cm-1": 1620, "its_intensity_km_per_mol": 482, "total_intensity_km_per_mol": 1564, "highest_polar_longitudinal_frequency_cm-1": 1651, "lines": [{"frequency_cm-1": 390, "symmetry": "A′ (⊥ b)", "relative_intensity": 16, "raman_active": true, "kinetic_energy": "B 92%"}, {"frequency_cm-1": 424, "symmetry": "A″ (∥ b)", "relative_intensity": 20, "raman_active": true, "kinetic_energy": "B 98%"}, {"frequency_cm-1": 722, "symmetry": "A″ (∥ b)", "relative_intensity": 13, "raman_active": true, "kinetic_energy": "B 74%, C 26%"}, {"frequency_cm-1": 1035, "symmetry": "A′ (⊥ b)", "relative_intensity": 6, "raman_active": true, "kinetic_energy": "B 53%, C 47%", "motion": "stretches B–C"}, {"frequency_cm-1": 1068, "symmetry": "A″ (∥ b)", "relative_intensity": 45, "raman_active": true, "kinetic_energy": "B 76%, C 24%", "motion": "stretches B–C"}, {"frequency_cm-1": 1089, "symmetry": "A″ (∥ b)", "relative_intensity": 14, "raman_active": true, "kinetic_energy": "B 76%, C 24%", "motion": "stretches B–C"}, {"frequency_cm-1": 1095, "symmetry": "A′ (⊥ b)", "relative_intensity": 9, "raman_active": true, "kinetic_energy": "B 60%, C 40%", "motion": "stretches B–C"}, {"frequency_cm-1": 1109, "symmetry": "A′ (⊥ b)", "relative_intensity": 49, "raman_active": true, "kinetic_energy": "B 70%, C 30%", "motion": "stretches B–C"}, {"frequency_cm-1": 1132, "symmetry": "A′ (⊥ b)", "relative_intensity": 13, "raman_active": true, "kinetic_energy": "B 55%, C 45%", "motion": "stretches B–C"}, {"frequency_cm-1": 1620, "symmetry": "A′ (⊥ b)", "relative_intensity": 100, "raman_active": true, "kinetic_energy": "B 64%, C 36%", "motion": "stretches B–C"}], "all_absorbing_lines_cm-1": [390, 424, 444, 475, 492, 499, 514, 534, 541, 556, 570, 594, 625, 694, 702, 719, 722, 729, 736, 736, 766, 784, 805, 808, 818, 840, 840, 854, 865, 867, 887, 965, 1000, 1035, 1049, 1068, 1068, 1089, 1095, 1109, 1132, 1620], "their_relative_intensities": [16, 20, 1, 0, 0, 0, 0, 0, 0, 0, 0, 3, 2, 1, 0, 0, 13, 1, 3, 0, 0, 4, 0, 0, 0, 0, 1, 3, 0, 3, 3, 4, 1, 6, 1, 3, 45, 14, 9, 49, 13, 100]}, "structure": {"cell": {"a": 8.753, "b": 5.594, "c": 5.045, "beta": 118.8}, "sites": [["B", "2a", 0, 0, 0], ["B", "2a", 0.1852, 0, 0.6568], ["B", "2a", 0.3834, 0, 0.6312], ["B", "2a", 0.6939, 0, 0.8083], ["B", "4b", 0.0249, 0.1625, 0.324], ["B", "4b", 0.1327, 0.2568, 0.1185], ["B", "4b", 0.2509, 0.2543, 0.5141], ["B", "4b", 0.3566, 0.161, 0.304], ["C", "2a", 0.1965, 0, 0.9944], ["C", "2a", 0.5729, 0, 0.9232], ["C", "2a", 0.8177, 0, 0.701]], "relaxed_in": "r²SCAN", "starting_structure": "a calculated one from the Alexandria database"}, "ground_state": {"method": "r²SCAN", "program": "dft", "energy_above_hull_meV_per_atom": 0, "magnetic_order": "none"}, "notes_on_the_results": {"notes": ["The Born charges, as means over directions and each element's atoms, are 0.37 for B and −1.48 for C."]}, "run_times": {"this_property": ["r²SCAN DFPT Γ-point phonons, permittivity and Born charges with their ground state (15 atoms, 80 k-points, 96-point k-mesh for the field's response in a reduced basis): 5.4 min on 16 vCPUs (AMD EPYC)."]}}